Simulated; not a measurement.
{"formula": "SrAg2GeF8", "space_group": "P2/m", "property": "orbital make-up of the electronic states", "method": {"name": "r²SCAN, with Löwdin's projections of the states", "program": "our DFT code", "known_error": "In our tests on 61 crystals, our DFT code and VASP agreed within 0.05 eV on a centre and 1 point on a share nine times in ten, but another choice of orbitals often changes a share by 10 to 60% of itself, and typically moves a centre by 0.1 eV, or by 0.3 for an early metal's d and 0.7 for a metal's p."}, "notes": ["Our DFT code projects the states on free atoms' orbitals, made orthogonal by Löwdin's method, and our own script averages over energy, so counts and shares are approximate.", "A shell's centre is the mean energy of the middle 80% of its filled states, over all its element's atoms, and its marks are the means around their 10% and 90% points. Its count includes its share of the bonds, so a formally empty shell has one too.", "What a shell has below the lowest energy that is counted, as in the 2s bands of N, O and F, is left out, so its count can be short.", "Energies are from the valence-band top, and states are counted down to −12 eV, or −17 for Ge 4s. A shell may have gaps between its marks, so its centre is a mean and needn't be a level. Weight in a distant band can pull a mark far out, and the centre too.", "The shares of the highest filled and the lowest empty state are means over any states that are degenerate with them. Those within 0.3 eV can differ, since a flatter band nearby can outweigh that state.", "The empty d shell of Sr is projected on for the shares, and not for the counts.", "The d shell of Sr is wide enough to take in part of the neighbours' states, so its weight in the filled states can be too high.", "The remaining notes are on the crystal's structure and ground state.", "r²SCAN puts Cu's and Ag's filled d levels too high, so such a compound's gap is typically 1 to 2 eV too narrow, and can close."], "caution": "Some of these results are doubtful; see the notes after them.", "values": {"filled_shells": {"Ag 4d": {"electrons_per_atom": 9.9, "centre_eV": -1.05, "lower_mark_eV": -2.6, "upper_mark_eV": -0.3}, "Ge 4s": {"electrons_per_atom": 0.5, "centre_eV": -9.49, "lower_mark_eV": -9.5, "upper_mark_eV": -9.2}, "Ge 4p": {"electrons_per_atom": 0.7, "centre_eV": -6.78, "lower_mark_eV": -7.0, "upper_mark_eV": -5.3}, "F 2p": {"electrons_per_atom": 5.7, "centre_eV": -4.33, "lower_mark_eV": -6.6, "upper_mark_eV": -2.8}}, "shares_within_0.3_eV_of_the_valence_band_top_percent": {"Ag 4d": 75, "F 2p": 24, "the rest": 1}, "shares_within_0.3_eV_of_the_conduction_band_bottom_percent": {"Ge 4s": 9, "F 2p": 7, "Sr 4d": 2, "Ag 4d": 1, "the rest": 81}, "shares_of_the_highest_filled_state_percent": {"Ag 4d": 74, "F 2p": 26}, "shares_of_the_lowest_empty_state_percent": {"Ge 4s": 9, "F 2p": 5, "Ag 4d": 1, "Sr 4d": 1, "the rest": 84}}, "structure": {"cell": {"a": 4.37, "b": 7.218, "c": 5.602, "beta": 96.47}, "sites": [["Ag", "2i", 0, 0.2575, 0], ["Sr", "1g", 0.5, 0, 0.5], ["Ge", "1h", 0.5, 0.5, 0.5], ["F", "2m", -0.0013, 0, 0.2587], ["F", "2n", 0.1477, 0.5, 0.3045], ["F", "4o", 0.3754, 0.3146, 0.6866]], "relaxed_in": "r²SCAN", "starting_structure": "a calculated one from the Alexandria database"}, "ground_state": {"method": "r²SCAN", "program": "our DFT code", "energy_above_hull_meV_per_atom": 69, "magnetic_order": "none"}, "notes_on_the_results": {"notes": ["The rest of the states lies in shells that aren't named, such as most elements' outer s, or in no orbital, as between the atoms. At the conduction-band bottom it is so large that the named shells are a poor description. Most metals' empty p shells aren't projected on, so their neighbours' counts and shares take in part of that weight."]}, "run_times": {"this_property": ["Our DFT code, r²SCAN single point with density of states, 2 runs (12 atoms, 120 k-points, 1,040-point k-mesh for the density of states): 19 to 23 s each on 16 vCPUs (AMD EPYC).", "Of these, the runs added for the analysis of the shells (methods run: r²SCAN) used 6.1 vCPU-minutes.", "Of these, the runs added for the analysis of the band edges (methods run: r²SCAN) used 5.1 vCPU-minutes.", "A calculation may also rest on runs that weren't added for it."]}}